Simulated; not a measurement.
{"formula": "Ta4CoAl", "space_group": "P4/mcc", "property": "orbital make-up of the electronic states", "method": {"name": "r²SCAN, with Löwdin's projections of the states", "program": "our DFT code", "known_error": "In our tests on 61 crystals, our DFT code and VASP agreed within 0.05 eV on a centre and 1 point on a share nine times in ten, but another choice of orbitals often changes a share by 10 to 60% of itself, and typically moves a centre by 0.1 eV, or by 0.3 for an early metal's d and 0.7 for a metal's p."}, "notes": ["Our DFT code projects the states on free atoms' orbitals, made orthogonal by Löwdin's method, and our own script averages over energy, so counts and shares are approximate.", "A shell's centre is the mean energy of the middle 80% of its filled states, over all its element's atoms, and its marks are the means around their 10% and 90% points. Its count includes its share of the bonds, so a formally empty shell has one too.", "Energies are from the Fermi level, and states are counted down to −12 eV, or −17 for Ta 5d and Al 3p. A shell may have gaps between its marks, so its centre is a mean and needn't be a level. Weight in a distant band can pull a mark far out, and the centre too.", "Densities of states are of both spins, and are converged to about 5%, except beside narrow peaks and in dips. Those at the Fermi level are averaged over about 0.1 eV, so beside a steep edge they take in its tail.", "The rest of the states lies in shells that aren't named, such as most elements' outer s, or in no orbital, as between the atoms. Most metals' empty p shells aren't projected on, so their neighbours' counts and shares take in part of that weight.", "These states are calculated without spin–orbit coupling, which would split Ta 5d.", "The remaining notes are on the crystal's structure and ground state.", "r²SCAN puts the magnetic metals Cr, Fe and Co too low in energy beside many of their compounds, so one that has been made can seem unstable, most of all where that element is among its competing phases."], "structure": {"cell": {"a": 6.25, "c": 5.023}, "sites": [["Ta", "8m", 0.144, 0.3282, 0], ["Co", "2a", 0, 0, 0.25], ["Al", "2c", 0.5, 0.5, 0.25]], "relaxed_in": "r²SCAN", "starting_structure": "a calculated one from the Alexandria database"}, "values": {"filled_shells": {"Ta 5d": {"electrons_per_atom": 4.0, "centre_eV": -2.04, "lower_mark_eV": -4.4, "upper_mark_eV": -0.4}, "Co 3d": {"electrons_per_atom": 7.8, "centre_eV": -2.31, "lower_mark_eV": -3.7, "upper_mark_eV": -0.7}, "Al 3p": {"electrons_per_atom": 2.5, "centre_eV": -3.0, "lower_mark_eV": -6.5, "upper_mark_eV": -0.7}}, "states_at_the_fermi_level_per_eV_per_atom": 0.89, "mean_states_per_eV_per_atom_in_ranges_from_the_fermi_level": {"−1.5 to 0 eV": 1.1, "−0.3 to 0 eV": 0.84, "0 to 0.3 eV": 0.72, "0 to 1.5 eV": 0.67}, "shares_at_the_fermi_level_percent": {"Ta 5d": 68, "Co 3d": 17, "Al 3p": 4, "the rest": 11}, "states_at_the_fermi_level_per_eV_per_atom_of_its_element": {"Ta 5d": 0.9, "Co 3d": 0.9, "Al 3p": 0.2}}, "ground_state": {"method": "r²SCAN", "program": "our DFT code", "energy_above_hull_meV_per_atom": 53, "magnetic_order": "none"}, "notes_on_the_results": {"notes": ["Within 1.5 eV of the Fermi level the density of states, per eV and atom and averaged over about 0.1 eV, is highest (1.40) at −1.45 eV. Within 1.5 eV of the Fermi level it is lowest (0.45) at +0.55 eV."]}, "run_times": {"this_property": ["Our DFT code, r²SCAN single point with density of states (12 atoms, 252 k-points, 1,573-point k-mesh for the density of states): 19 s on 16 vCPUs (AMD EPYC)."]}}